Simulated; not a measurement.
{"formula": "ErPO4", "space_group": "I4_1/amd", "property": "the phonon spectrum, its stability, and the vibrational entropy and zero-point energy", "method": {"name": "harmonic phonons, starting from the crystal as relaxed in r²SCAN", "program": "dft", "settings": {"functional": "PBEsol"}, "run_in": "PBEsol", "as_run": ["The crystal was first relaxed again in that method, from 11.62 to 11.57 Å³ per atom.", "The LO–TO splitting is from Born charges and ε∞ found by perturbation theory with PBEsol."], "by_quantity": ["standard entropy: PBEsol, harmonic, at 298 K, on the crystal relaxed again in that", "heat capacity: PBEsol, harmonic, at constant volume, at 298 K, on the crystal relaxed again in that", "highest phonon at Γ without LO–TO splitting: PBEsol, harmonic, on the crystal relaxed again in that"], "in_general": "Force constants come from frozen waves, after relaxing the crystal again if the functional is another, and the LO–TO splitting from Born charges. Anharmonicity is left out, so a structure that heat keeps stable can have imaginary modes. Soft modes depend strongly on the cell, and therefore on the functional. Nine in ten simple crystals' entropies lie within 6% of measured ones (76 tests; CRC Handbook; Robie and Hemingway, 1995). The DFT code gives the forces and Born charges. Our own scripts find the force constants and frequencies at the calculated wavevectors. phonopy interpolates between them, and the scripts sum over its modes.", "caveats": ["Our PAW files hold the 4f electrons of Er in the core, as those of a trivalent ion, so its 4f moments and levels are left out unless a method treats that shell by name."]}, "notes": ["Harmonic phonons with PBEsol, by frozen waves at 4 distinct wavevectors, interpolated by phonopy from a superlattice that is at least 11 Å across. The crystal was first relaxed again in that method, from 11.62 to 11.57 Å³ per atom. The LO–TO splitting is from Born charges and ε∞ found by perturbation theory with PBEsol.", "Dispersion: every mode's frequency in cm⁻¹ along three lines from Γ, in the reciprocal axes of the conventional cell, up to the wave that doubles the primitive cell. A point with * is interpolated. At ζ = 0 the modes have the field of a long wave along that line."], "structure": {"origin_choice": 2, "cell": {"a": 6.835, "c": 5.971}, "sites": [["Er", "4a", 0, 0.75, 0.125], ["P", "4b", 0, 0.25, 0.375], ["O", "16h", 0, 0.0741, 0.2138]], "relaxed_in": "r²SCAN", "starting_structure": "a measured one from the Crystallography Open Database"}, "values": {"has_no_imaginary_phonon_by_PBEsol": true, "lowest_optical_phonon_at_Γ_(negative_if_imaginary)_by_PBEsol_in_cm⁻¹": 113, "highest_phonon_at_Γ_without_the_LO_shift_by_PBEsol_in_cm⁻¹": 1045, "lowest_phonon_among_the_waves_that_double_the_cell_(negative_if_imaginary)_by_PBEsol_in_cm⁻¹": 60, "most_imaginary_phonon_(negative_or_0_if_there_is_none)_by_PBEsol_in_cm⁻¹": 0, "top_of_the_phonon_spectrum_by_PBEsol_in_cm⁻¹": 1167, "mean_phonon_frequency_by_PBEsol_in_cm⁻¹": 469, "ratio_of_the_lowest_phonon_gap's_upper_edge_to_its_lower_(1_if_there_is_no_gap)_by_PBEsol": 1.18, "zero-point_energy_by_PBEsol_in_meV_per_atom": 87.3, "vibrational_entropy_at_298_K_by_PBEsol_in_J/(K·mol_of_atoms)": 16.8, "harmonic_heat_capacity_at_298_K_by_PBEsol_in_J/(K·mol_of_atoms)": 16.7}, "notes_on_the_results": {"notes": ["Structure in PBEsol: {\"group\": \"I4_1/amd\", \"origin\": 2, \"cell\": {\"a\": 6.829, \"c\": 5.955}, \"sites\": [[\"Er\", \"4a\", 0, 0.75, 0.125], [\"P\", \"4b\", 0, 0.25, 0.375], [\"O\", \"16h\", 0, 0.0734, 0.2121]]} Neighbours: Er has 8 O (4 at 2.27 and 4 at 2.34 Å) [distorted ErO₈ triangular dodecahedron]. P has 4 O at 1.55 Å. O has 1 P at 1.55 Å and 2 Er at 2.27 and 2.34 Å. The shortest Er–Er distance is 3.73 Å.", "Stability: no mode is imaginary at the wavevectors that were calculated, and the interpolation finds none between them, though it can miss a weak instability to a uniform strain.", "At Γ the optical modes are at 113, 130 (×2), 141, 183 (×2), 200 (×2), 227, 267, 297 (×2), 306, 310, 333 (×2), 397, 470, 491 (×2), 542, 551 (×2), 609, 631, 963, 971 (×2), 977, 1002 (×2), 1043 and 1045 cm⁻¹. That is without the field of a longitudinal wave, with which the highest is 1167 cm⁻¹. No mode elsewhere is higher.", "On the zone's boundary, where a wave doubles the cell, the lowest mode at each point is 60 cm⁻¹ at q = (0, 0, 1), 81 cm⁻¹ at q = (1/2, 0, 1/2) and 104 cm⁻¹ at q = (1/2, 1/2, 0). The softest has 75% of its kinetic energy on Er and 16% on O, and moves the atoms mostly perpendicular to c. Er moves furthest. Here q is in the reciprocal axes of the conventional cell.", "Branches, with each element's share of their kinetic energy: 20 from 0 to 397 cm⁻¹ (60% O, 30% Er, 10% P); 6 from 470 to 556 cm⁻¹ (83% O, 16% P); 2 from 609 to 656 cm⁻¹ (73% O, 27% P); 8 from 956 to 1167 cm⁻¹ (70% O, 30% P). The widest gap between them spans 300 cm⁻¹. The lowest gap runs from 397 to 470 cm⁻¹, and the frequency of its upper edge is 1.18 times that of its lower edge.", "The mean frequency is 469 cm⁻¹. By element it is 146 for Er, 639 for P and 508 for O. At 298 K the root-mean-square displacement along one axis, averaged over all directions, is 0.060 Å for Er, 0.059 Å for P and 0.081 Å for O.", "The zero-point energy is 87.3 meV per atom, and the vibrational free energy, with it, is 64 meV per atom at 298 K, −11 at 600 K and −163 at 1000 K. At 298 K the entropy is 16.8 and the heat capacity at constant volume 16.7 J/(K·mol of atoms), which is 67% of 3R. These leave out anharmonicity and thermal expansion.", "Along (ζ, 0, 0), ζ = 0: 0 (×3), 113, 130 (×2), 141, 183 (×2), 200, 227, 264, 267, 297 (×2), 306, 310, 333, 350, 397, 470, 491, 508, 542, 551 (×2), 609, 631, 963, 971, 977, 1002 (×2), 1043, 1045, 1099; ζ = 1/2*: 45, 89, 122, 134, 135, 136, 162, 190, 201, 202, 216, 233, 275, 284, 299, 305, 310, 320, 339, 374, 494, 496, 512, 529, 538, 555, 620, 633, 961, 968, 968, 998, 1009, 1040, 1061, 1093; ζ = 1: 60 (×2), 117 (×2), 146 (×2), 194 (×2), 208 (×2), 213 (×2), 283 (×2), 303 (×2), 316 (×2), 345 (×2), 490 (×2), 510 (×2), 556 (×2), 627 (×2), 963 (×2), 965 (×2), 1018 (×2), 1089 (×2).", "Along (ζ, ζ, 0), ζ = 0: as above; ζ = 1/4*: 67, 74, 89, 126, 126, 144, 145, 190, 193, 199, 221, 247, 270, 291, 299, 301, 319, 327, 338, 385, 487, 503, 517, 530, 537, 550, 617, 630, 960, 972, 976, 996, 1024, 1045, 1045, 1091; ζ = 1/2: 104 (×2), 122 (×2), 144 (×2), 180 (×2), 205 (×2), 218 (×2), 280 (×2), 307 (×2), 309 (×2), 357 (×2), 510 (×2), 519 (×2), 537 (×2), 625 (×2), 963 (×2), 985 (×2), 1046 (×2), 1064 (×2).", "Along (0, 0, ζ), ζ = 0: 0 (×3), 113, 130 (×2), 141, 183 (×2), 200 (×2), 227, 297 (×2), 306, 310, 333 (×2), 371, 397, 470, 491 (×2), 542, 551 (×2), 631, 643, 963, 971 (×2), 977, 1002 (×2), 1045, 1167; ζ = 1/2*: 78 (×2), 115 (×2), 144, 159, 171, 176 (×2), 205 (×2), 236, 287, 298 (×2), 306, 320, 343 (×2), 380, 476, 496 (×2), 506, 540 (×2), 640, 655, 968, 969, 978 (×2), 997 (×2), 1032, 1157; ζ = 1: 60 (×2), 117 (×2), 146 (×2), 194 (×2), 208 (×2), 213 (×2), 283 (×2), 303 (×2), 316 (×2), 345 (×2), 490 (×2), 510 (×2), 556 (×2), 627 (×2), 963 (×2), 965 (×2), 1018 (×2), 1089 (×2)."]}, "run_times": {"this_calculation": ["PBEsol single point, 30 runs: from 3 s (12 atoms, 4×4×4 k-mesh) to 24 s (24 atoms, 32 k-points) on 4 vCPUs (Intel Xeon), summing to 7.2 min.", "PBEsol relaxation (12 atoms, 4×4×4 k-mesh, 6 steps): 15 s on 4 vCPUs (Intel Xeon).", "PBEsol single point with band energies, 2 runs (12 atoms, 4×4×4 k-mesh): 3 s (bands at 3 k-points) and 6 s (bands at 50 k-points) on 4 vCPUs (Intel Xeon).", "PBEsol DFPT permittivity and Born charges with their ground state (12 atoms, 4×4×4 k-mesh): 29 s on 4 vCPUs (Intel Xeon).", "phonopy, phonon spectrum and thermal properties from given force constants (12 atoms): 5 s on 4 vCPUs (AMD EPYC).", "phonopy, phonon dispersion from given force constants (12 atoms): 1 s on 4 vCPUs (AMD EPYC).", "Together these used 33 vCPU-minutes."]}}